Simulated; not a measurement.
{"formula": "Ca2FeNi3Ge4", "space_group": "P-4m2", "property": "surface energy and work function", "of": {"face": "(1 0 1)", "terminations": ["half a plane of Ca, with NiGe at 0.92 Å beneath it as cut", "half a plane of Ca, with FeGe at 0.92 Å beneath it as cut"]}, "method": {"name": "r²SCAN on a slab", "program": "dft", "known_error": "In our r²SCAN tests on four faces of Fe and Ni, work functions were 0.25 to 1.0 eV too low, and Fe's mean surface energy matched measurement; other magnets' are untested."}, "notes": ["The slab was started in the crystal's magnetic order, and no other was tried at the face.", "The surface stress is rough: in our test on one face of a metal, it went from 0.8 to 1.9 N/m with the mesh and the thickness.", "The moments are sizes, for each element's outermost atoms, however deep those lie. Each is within a sphere whose radius is about 0.4 of its atom's shortest bond, so a change in that bond at the face changes the value by that alone.", "The cut leaves half of one plane on each side, and a face that ends in a whole plane can have very different values.", "The cut breaks 16.1 Ca–Ni (3.09 to 3.26 Å), 13.8 Ca–Ge (3.10 to 3.20 Å), 6.9 Ca–Fe (3.23 to 3.27 Å), 6.9 Ni–Ge (2.39 to 2.43 Å), 4.6 Fe–Ni (2.86 Å) and 2.3 Fe–Ge (2.42 Å) bonds per nm², for the two new faces together.", "The slab's two sides differ, so its energy and stress are their means, and any pair of numbers is in the order of the terminations.", "The slab is bare and stoichiometric. A learned potential (PET-OMat) chose its cut and starting positions, from which r²SCAN relaxed it, with its middle held. A reconstruction may have been missed, and no other thickness was tried.", "The remaining notes are on the crystal's structure and ground state.", "r²SCAN puts the magnetic metals Cr, Fe and Co too low in energy beside many of their compounds, so one that has been made can seem unstable, most of all where that element is among its competing phases.", "r²SCAN can give a metal moments that are too large, or that the real one lacks, and can choose the wrong order."], "caution": "The crystal's structure or ground state is in some doubt; see the notes after the results.", "values": {"mean_surface_energy_J_per_m2": 1.25, "work_function_eV": [3.24, 3.12], "mean_tensile_surface_stress_averaged_over_directions_N_per_m": 0.7, "outer_atoms_move_out_from_slab_middle_A": [{"Ca": -0.2}, {"Ca": -0.22}], "moment_within_spheres_of_topmost_atoms_μB": [{"Fe": 2.68}, {"Fe": 2.8}], "their_moment_within_spheres_in_the_crystal_μB": [{"Fe": 2.62}, {"Fe": 2.62}]}, "structure": {"cell": {"a": 4.037, "c": 10.019}, "sites": [["Ca", "2g", 0, 0.5, 0.2543], ["Fe", "1a", 0, 0, 0], ["Ni", "1b", 0.5, 0.5, 0], ["Ni", "2g", 0, 0.5, 0.6263], ["Ge", "1c", 0.5, 0.5, 0.5], ["Ge", "1d", 0, 0, 0.5], ["Ge", "2g", 0, 0.5, 0.866]], "relaxed_in": "r²SCAN", "starting_structure": "a calculated one from the Alexandria database", "slab": {"atoms": 60, "thickness_A": 11.3, "surface_cell": {"a": 8.04, "b": 10.81, "gamma": 90.0}}}, "ground_state": {"method": "r²SCAN", "program": "dft", "energy_above_hull_meV_per_atom": 49, "magnetic_order": "antiferromagnetic"}, "notes_on_the_results": {"notes": ["Another cut of this face gives 1.3 J/m², as the mean of its two sides.", "The remaining notes are on the crystal's structure and ground state.", "In its magnetic order, a distortion strains the crystal by up to 0.4% and shifts atoms by up to 0.02 Å, which is averaged out in the structure that is given."]}, "run_times": {"this_property": ["The learned potential PET-OMat, first guess at the structure, which DFT may not use (20 atoms): 7 s on 4 vCPUs (AMD EPYC).", "The learned potential PET-OMat, screening and relaxations of candidate slabs, 3 runs (at most 96 atoms): from 38 s (1 face) to 2.8 min (8 faces) on 16 vCPUs (AMD EPYC), summing to 5.3 min.", "r²SCAN relaxation in a fixed cell, 5 runs (spin-polarised, cell with vacuum): from 97 s (40 atoms, 45 k-points, 4 steps) to 8.9 min (60 atoms, 20 k-points, 5 steps) on 16 vCPUs, summing to 26 min.", "r²SCAN single point, 9 runs (spin-polarised): from 1.9 min (40 atoms, 7×7×7 k-mesh) to 10 min (60 atoms, 35 k-points, cell with vacuum) on 16 vCPUs, summing to 53 min.", "Together these used 23 vCPU-hours.", "These runs were for 5 cuts of its faces together."]}}